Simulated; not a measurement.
{"formula": "BaNb(PO4)2", "space_group": "C2/m", "property": "electric field gradients and quadrupole couplings", "method": {"name": "r²SCAN", "program": "dft", "known_error": "In our tests on 74 crystals, none a known magnet or with a U, 83 quadrupole couplings lay typically 10% from the measured ones, but small ones can be far off, and in four salts with nearly degenerate d orbitals Fe's Mössbauer splittings were mostly 1.6 to 3 times too large."}, "notes": ["The gradients are for atoms at rest. Vzz is the tensor's principal value of largest size. A coupling is the size of eQVzz/h, for the isotope's tabulated quadrupole moment Q (Stone, IAEA, INDC(NDS)-0833, 2021). A site's number counts its element's sites in the structure's order.", "The gradients are those of the magnetic state, whose order, uneven filling of the orbitals or slight distortion can give a site a gradient or an asymmetry that the structure's symmetry forbids. Where it makes a site's atoms differ, the largest is given. An NQR line leaves out the hyperfine field of that order, which would split it.", "The remaining notes are on the crystal's structure and ground state.", "r²SCAN can choose the wrong magnetic order, or give one to a crystal that really has none."], "caution": "The crystal's structure or ground state is in some doubt; see the notes after the results.", "structure": {"cell": {"a": 8.402, "b": 5.304, "c": 7.913, "beta": 95.05}, "sites": [["Ba", "2a", 0, 0, 0], ["Nb", "2c", 0, 0, 0.5], ["P", "4i", 0.3668, 0, 0.7167], ["O", "4i", 0.2285, 0, 0.5732], ["O", "4i", 0.3106, 0, 0.8927], ["O", "8j", 0.0331, 0.2607, 0.3081]], "relaxed_in": "r²SCAN", "starting_structure": "a calculated one, made by putting other elements into a structure from the Materials Project or the Crystallography Open Database and relaxing it with the learned potential PET-OMat"}, "values": {"sites": {"Ba": {"Vzz_1e21_V_per_m2": -10.7, "asymmetry": 0.08, "isotope": "137Ba", "quadrupole_coupling_size_MHz": 60.9, "highest_NQR_line_MHz": 30.5}, "Nb": {"Vzz_1e21_V_per_m2": -9.08, "asymmetry": 0.66, "Vzz_axis": "at 55° to its shortest bond (to O)", "isotope": "93Nb", "quadrupole_coupling_size_MHz": 70.3, "highest_NQR_line_MHz": 11.3}, "P": {"Vzz_1e21_V_per_m2": -3.07, "asymmetry": 0.6}, "O1": {"Vzz_1e21_V_per_m2": 8.81, "asymmetry": 0.01, "isotope": "17O", "quadrupole_coupling_size_MHz": 5.45, "highest_NQR_line_MHz": 1.64}, "O2": {"Vzz_1e21_V_per_m2": 7.65, "asymmetry": 0.1, "isotope": "17O", "quadrupole_coupling_size_MHz": 4.73, "highest_NQR_line_MHz": 1.42}, "O3": {"Vzz_1e21_V_per_m2": 9.03, "asymmetry": 0.18, "isotope": "17O", "quadrupole_coupling_size_MHz": 5.59, "highest_NQR_line_MHz": 1.67}}}, "ground_state": {"method": "r²SCAN", "program": "dft", "energy_above_hull_meV_per_atom": 13, "magnetic_order": "antiferromagnetic"}, "notes_on_the_results": {"notes": ["By Löwdin's projections, Nb's d orbitals hold 3.09 electrons, and dxy + dx²−y² − (dxz + dyz)/2 − dz² is −0.24, with z along the axis of Vzz. These counts move charge from anions to cations, so they compare only between sites with like neighbours, and to about 0.03 electron. A positive imbalance makes Vzz more positive, but uneven p orbitals, which aren't counted, often outweigh it.", "The remaining notes are on the crystal's structure and ground state.", "Without a U, the gap in r²SCAN of a compound with moments on an open d shell can be several times too narrow."]}, "run_times": {"this_property": ["r²SCAN single point with electric field gradients (24 atoms, 120 k-points, spin-polarised): 30 s on 16 vCPUs (AMD EPYC).", "r²SCAN single point (24 atoms, 120 k-points, spin-polarised): 44 s on 16 vCPUs (AMD EPYC).", "Together these used 20 vCPU-minutes."]}}